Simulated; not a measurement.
{"formula": "C5H3ClN6Pd", "space_group": "C2/c", "property": "Bader charges", "method": {"name": "r²SCAN+rVV10, with Bader's analysis of the density", "program": "our DFT code", "known_error": "In our tests on over 100 crystals, our DFT code's and VASP's mean charges of an element differed by 0.01 e in the median, and by about 0.3 e at most, in perchlorates, where our DFT code's match a calculation with all the electrons."}, "notes": ["Sites are numbered by element in the order of the structure's list, and are given only where an element's atoms differ by 0.05 e or more.", "A Bader charge is not an oxidation state: in a salt it's usually smaller, and in an alloy it also counts how the atoms share the space.", "Our own script averages the atoms' charges, and gives any maximum of the density on a bond between two like atoms of a non-metal or metalloid to those atoms.", "The remaining notes are on the crystal's structure and ground state.", "In a crystal of molecules, the gap in r²SCAN+rVV10 was typically 35 to 45% narrower than by G₀W₀ in our tests."], "structure": {"cell": {"a": 22.603, "b": 5.133, "c": 13.893, "beta": 115.03}, "sites": [["Pd", "8f", 0.1625, 0.1902, 0.0013], ["C", "8f", 0.0499, 0.4652, 0.6537], ["C", "8f", 0.0693, 0.365, 0.0953], ["C", "8f", 0.0904, 0.2558, 0.702], ["C", "8f", 0.1632, 0.3944, 0.6413], ["C", "8f", 0.2244, 0.3789, 0.6321], ["N", "8f", 0.1257, 0.4021, 0.0875], ["N", "8f", 0.1474, 0.2215, 0.6966], ["N", "8f", 0.184, 0.2179, 0.3653], ["N", "8f", 0.2058, -0.0048, 0.9233], ["N", "8f", 0.2273, 0.2936, 0.3302], ["N", "8f", 0.2367, 0.4399, 0.0741], ["H", "8f", 0.0038, 0.5055, 0.1587], ["H", "8f", 0.0401, 0.2004, 0.0527], ["H", "8f", 0.0772, 0.1113, 0.7467], ["Cl", "8f", 0.0692, 0.0516, 0.4219]], "relaxed_in": "r²SCAN+rVV10", "starting_structure": "a measured one from the Crystallography Open Database"}, "values": {"mean_charges_e": {"Pd": 0.85, "C": 0.68, "N": -0.69, "H": 0.13, "Cl": -0.54}, "charges_of_unlike_sites_e": {"C1": 0.02, "C2": 0.52, "C3": 0.58, "C4": 1.22, "C5": 1.09, "N1": -1.25, "N2": -1.26, "N3": -0.05, "N4": -0.18, "N5": -0.65, "N6": -0.72}, "mean_basin_volumes_Å3": {"Pd": 19.1, "C": 8.5, "N": 12.1, "H": 5.8, "Cl": 30.6}}, "ground_state": {"method": "r²SCAN+rVV10", "program": "our DFT code", "energy_above_hull_meV_per_atom": 294, "magnetic_order": "none"}, "run_times": {"this_property": ["Our DFT code, r²SCAN+rVV10 single point with Bader charges (64 atoms, 60 k-points): 71 s on 16 vCPUs (Intel Xeon)."]}}